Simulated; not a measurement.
{"formula": "Rb2Ca2UO6", "space_group": "C2/m", "property": "band gap", "method": {"name": "HSE06, without phonons or spin–orbit coupling, but for the values that name the coupling", "program": "dft", "known_error": "In our three tests on gaps that end in an empty f level, HSE06 without spin–orbit coupling lay 0 to 1.1 eV above the measured optical gap."}, "notes": ["The change that spin–orbit coupling makes to the gap is from HSE06 made self-consistent with it.", "Coordinates of k are in the reciprocal axes of the conventional cell."], "structure": {"cell": {"a": 6.042, "b": 10.266, "c": 6.891, "beta": 108.34}, "sites": [["Rb", "4g", 0, 0.175, 0], ["Ca", "4h", 0, 0.3358, 0.5], ["U", "2c", 0, 0, 0.5], ["O", "4i", 0.2334, 0, 0.3313], ["O", "8j", 0.2055, 0.1526, 0.6676]], "relaxed_in": "r²SCAN", "starting_structure": "a calculated one from the Alexandria database"}, "values": {"band_gap_eV": 4.21, "gap_type": "direct", "valence_top_at": "zone-boundary point k = (0, 1, 0)", "conduction_bottom_at": "zone-boundary point k = (0, 1, 0)", "least_direct_gap_eV": 4.21, "band_gap_with_spin_orbit_eV": 3.89, "least_direct_gap_with_spin_orbit_eV": 3.89}, "ground_state": {"method": "r²SCAN", "program": "dft", "energy_above_hull_meV_per_atom": 34, "band_gap_eV": 2.57, "band_gap_with_spin_orbit_eV": 2.24, "magnetic_order": "none"}, "notes_on_the_results": {"notes": ["The conduction bands are as low at the zone-boundary point k = (0.5, 0.5, −0.5), to within 0.01 eV."]}, "run_times": {"this_property": ["HSE06 single point with band energies, 2 runs (11 atoms): 64 s (48 k-points, bands at 4 k-points) and 66 s (3×3×3 k-mesh, bands at 3 k-points) on 16 vCPUs (Intel Xeon).", "HSE06+SOC single point with band energies (11 atoms, 3×3×3 k-mesh, bands at 3 k-points): 3.2 min on 16 vCPUs (Intel Xeon).", "Together these used 86 vCPU-minutes."]}}